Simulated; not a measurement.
{"formula": "MgIr4", "space_group": "I4/m", "property": "relaxed structure and formation energy", "method": {"name": "r²SCAN", "program": "dft", "known_error": "On alloys and other crystals with few anions or none in our tests, it missed measured formation enthalpies by 0.05 eV per atom and volumes by 1.5% on average. Its competing phases and elements may have used any of our builds. Put on one zero, their energies agreed within 0.13 meV per atom in nine of ten, but about one magnetic run in fifty ended in another state."}, "notes": ["A learned potential took the relaxation's first steps, and DFT finished it. No distortion of lower symmetry was looked for, except any that an order of spins or orbitals brings, so the crystal may be unstable against one.", "The values with spin–orbit coupling rest on a further run, with no atom moved. All the others leave it out.", "The hull is built from a list of measured and predicted phases of these elements, in the same method. Most of those were relaxed by a learned potential and then loosely by DFT, which in a few left the potential's cell as it was.", "In our tests the cohesive energies of 22 transition metals missed by 0.4 eV per atom on average, and a compound carries its elements' errors in proportion.", "The states at the Fermi level are averaged over about 0.1 eV.", "The formation energy is relative to hcp Mg and fcc Ir.", "Our list of phases has no other structure of this formula, so none was compared."], "values": {"formation_energy_eV_per_atom": -0.154, "energy_above_hull_meV_per_atom": 76, "cohesive_energy_eV_per_atom": 6.2, "band_gap_eV": 0.0, "states_at_fermi_level_per_eV_per_atom": 0.56, "unenhanced_sommerfeld_coefficient_mJ_per_K2_per_mol_of_atoms": 1.33, "density_g_per_cm3": 18.28, "volume_Å3_per_atom": 14.41, "magnetic_order": "none", "formation_energy_with_spin_orbit_eV_per_atom": -0.152, "band_gap_with_spin_orbit_eV": 0.0, "states_at_fermi_level_with_spin_orbit_per_eV_per_atom": 0.59, "dimensions_of_bonding": 3, "is_polar": false, "nearest_neighbours_Å": {"Ir–Ir": 2.66, "Mg–Ir": 2.7}, "neighbours": {"Mg": "12 Ir (4 at 2.70 and 8 at 2.76 Å) [cuboctahedron]", "Ir": "9 Ir at 2.66 to 2.80 Å and 3 Mg (1 at 2.70 and 2 at 2.76 Å) [cuboctahedron]"}, "shortest_distances_of_other_pairs_Å": {"Mg–Mg": 3.86}, "lowest_mixture_of_other_formulas": [{"formula": "MgIr3", "space_group": "Imm2", "share_of_atoms": 0.6, "formation_energy_eV_per_atom": -0.28, "structure_is_by_analogy": true}, {"formula": "MgIr7", "space_group": "Fm-3m", "share_of_atoms": 0.4, "formation_energy_eV_per_atom": -0.155, "structure_is_from": "Alexandria"}], "energy_above_that_mixture_meV_per_atom": 76}, "structure": {"cell": {"a": 6.107, "c": 3.864}, "sites": [["Mg", "2a", 0, 0, 0], ["Ir", "8h", 0.1924, 0.3986, 0]], "relaxed_in": "r²SCAN", "before_relaxation": {"source": "a calculated one from the Alexandria database", "space_group": "I4/m", "cell": {"a": 6.152, "c": 3.897}, "sites": [["Mg", "2a", 0, 0, 0], ["Ir", "8h", 0.193, 0.3982, 0]]}}, "notes_on_the_results": {"notes": ["No lower state came from starting with parallel spins."]}, "run_times": {"relaxation_and_ground_state": ["The learned potential PET-MAD, first guess at the structure, which DFT may not use (5 atoms): 10 s on 4 vCPUs (Intel Xeon).", "r²SCAN single point, 5 runs (5 atoms): from 7 s (160 k-points, spin-polarised) to 14 s (1,215 k-points) on 4 vCPUs, summing to 46 s.", "r²SCAN relaxation (5 atoms, 500 k-points, 5 steps): 15 s on 4 vCPUs (Intel Xeon).", "r²SCAN single point with band energies (5 atoms, 640 k-points, bands at 411 k-points): 17 s on 4 vCPUs (AMD EPYC).", "r²SCAN single point with density of states (5 atoms, 360 k-points, 2,880-point k-mesh for the density of states): 23 s on 4 vCPUs (Intel Xeon).", "r²SCAN+SOC single point with density of states (5 atoms, 360 k-points, 2,880-point k-mesh for the density of states): 14 s on 16 vCPUs (AMD EPYC).", "Together these used 11 vCPU-minutes."]}}